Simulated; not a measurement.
{"formula": "SrTiO3", "space_group": "Imma", "property": "point defect", "of": {"defect": "Nb on Ti's site"}, "method": {"name": "DD-RSH-CAM supercell at one k-point, with the atoms held where r²SCAN left them after a search in PBEsol, and corrected for its size", "program": "VASP 6.6.1, with our DFT code for the band gap and the permittivities, and pydefect 0.10.1 for the correction", "known_error": "Seventeen donors' levels were 0.19 eV from measured ones on average, but the six deeper than 0.1 eV were 0.4 off and the worst 1.7."}, "notes": ["Charges from +1 to −1 were calculated, in a supercell of 60 atoms whose images lie 9.6 Å apart. There, at one mean-value k-point, away from Γ, VASP relaxed nine defect structures with PBEsol, and then, with r²SCAN, the best at each charge that the defect held. A relaxation stops, often at its first step in the second functional, once it is predicted to gain under 4 meV more in the first or 8 meV in the second, and that gain is counted. One that runs out of steps may have up to 50 meV left. The size correction (after Kumagai and Oba) uses a static permittivity taken as over 200. In our DFT code's perturbation theory with r²SCAN a polar vibration is imaginary, at 91i cm⁻¹, so the crystal has no static permittivity of its own, and that vibration is taken as real and very soft.", "Only the nearest neighbours are listed, so longer bonds may be left out.", "A shallow level's depth isn't the hybrid's own, since the model takes its mass and permittivity from the study in r²SCAN.", "The remaining notes are on the crystal's structure and ground state.", "The gap in r²SCAN is typically 20 to 30% too narrow, by our tests."], "caution": "Some of these results are doubtful; see the notes after them.", "values": {"host_band_gap_eV": 4.31, "stable_charges": [1, 0], "transition_levels": [{"charges": "+1/0", "above_valence_band_eV": 4.31, "below_conduction_band_eV": 0.0, "kind": "shallow donor"}]}, "structure": {"cell": {"a": 5.522, "b": 7.805, "c": 5.53}, "sites": [["Sr", "4e", 0, 0.25, 0.5003], ["Ti", "4a", 0, 0, 0], ["O", "4e", 0, 0.25, 0.0228], ["O", "8g", 0.25, 0.5115, 0.25]], "relaxed_in": "r²SCAN", "starting_structure": "a calculated one from the Open Quantum Materials Database"}, "ground_state": {"method": "r²SCAN", "program": "our DFT code", "energy_above_hull_meV_per_atom": 0, "magnetic_order": "none"}, "notes_on_the_results": {"notes": ["By its imaginary polar vibration the perfect crystal would distort at 0 K, and these numbers are for the undistorted form.", "VASP then ran DD-RSH-CAM on two of the defect's structures and on the perfect cell, with the atoms held. Those are the states that were stable in r²SCAN or might become so, with any other spin that lay lowest in PBEsol but that neither of the two could hold, and the hybrid hasn't tested any other charge. The valence-band top is the perfect cell's highest level, moved by r²SCAN's step from its k-point to the true top, and the gap of 4.3 eV is DD-RSH-CAM's by our DFT code. DD-RSH-CAM's share of exact exchange falls from 100% at short range to 18% at long range, which is the inverse of the crystal's electronic permittivity, and is half way between at 0.3 Å. Where a band edge is made of d levels whose shell isn't full, DD-RSH-CAM's gap can be far too wide: by 1 to 3 eV in the monoxides from MnO to NiO (Liu et al., 2020, J. Phys.: Condens. Matter 32, 015502). In our tests it is 0.7 eV too wide in TiO₂, whose shell is empty, and in LiCoO₂, whose cobalt has no moment, it is 6.5 eV where HSE06 gives 4.2.", "As the Fermi level rises through the gap, the defect's charge goes from +1 to 0. (+1/0) is shallow: no deeper state of its electron was found, and a hydrogen-like model with a calculated band mass of 0.85 free-electron masses binds it by under 0.01 eV. No negative state was found to be stable in the gap.", "Counting from the valence-band top, the study from r²SCAN's energies, in HSE06's gap of 3.4 eV, has (+1/0) shallow, under 0.01 eV from the conduction-band bottom by a hydrogen-like model.", "At a charge of +1, it has 6 O at 1.98 Å, where Ti had 6 O at 1.96 Å.", "In DD-RSH-CAM some of the charge is in a band at a charge of 0, so that state is left out.", "Where Nb has a partly filled d or f shell, its levels are less sure, since its structures and spins come from semilocal functionals, and a hybrid too can misplace such a shell. At a charge of −1 the extra electrons spread widely from each of the search's usual starting structures that settled in PBEsol, whose conduction band lies too low. So three distorted starting structures were relaxed again at a k-point where that band lies 0.10 eV higher. None gave a settled structure with those electrons localised in the gap. A DX centre isn't ruled out.", "These further numbers aren't settled. A state at a charge of 0 isn't counted, since some of the charge is in a band. If it is counted, then by DD-RSH-CAM's own states, at +1 and 0, (+1/0) lies 0.13 eV below the conduction-band bottom. The energy of so spread an electron depends on the cell. At its one k-point, the perfect crystal's lowest empty level lies 0.34 eV above the conduction-band bottom, and the electron gains up to 0.36 eV by exchange with itself.", "The remaining notes are on the crystal's structure and ground state.", "The crystal's relaxation began in space group Pnma with 20 atoms in the primitive cell, and ended within 0.03 Å of the higher symmetry of space group Imma."]}, "run_times": {"this_property": ["Our DFT code, r²SCAN DFPT permittivity and Born charges with their ground state (10 atoms, 5×5×5 k-mesh, further k-points of its own for the field's response): 9 s on 16 vCPUs (AMD EPYC).", "Our DFT code, RPA@r²SCAN dielectric matrix at one q-point with its ground state (10 atoms, 4 k-points, 1,070 empty bands, 150 eV screening cutoff): 7 s on 16 vCPUs (AMD EPYC).", "Our DFT code, DD-RSH-CAM single point (10 atoms, 4×4×4 k-mesh): 22 s on 16 vCPUs (Intel Xeon).", "Our DFT code, DD-RSH-CAM's screened stand-in single point with band energies (10 atoms, 4×4×4 k-mesh, bands at 4 k-points): 49 s on 16 vCPUs (Intel Xeon).", "Our DFT code, r²SCAN single point, 2 runs (10 atoms): 5 s (4×4×4 k-mesh) and 11 s (300 k-points) on 4 vCPUs (Intel Xeon).", "Our DFT code, HSE06 single point with band energies (10 atoms, 4×4×4 k-mesh, bands at 4 k-points): 26 s on 16 vCPUs (Intel Xeon).", "Our DFT code, r²SCAN single point with band energies (10 atoms, 6×6×6 k-mesh, bands at 4 k-points): 8 s on 4 vCPUs (Intel Xeon).", "Our DFT code, r²SCAN DFPT Γ-point phonons, permittivity and Born charges with their ground state (10 atoms, 5×5×5 k-mesh, further k-points of its own for the field's response): 18 s on 16 vCPUs (AMD EPYC).", "pydefect, finite-size charge corrections, 11 runs: 2 to 3 s each on 4 vCPUs, summing to 24 s.", "Its runs, timed or not, include those on the perfect crystal, and the semilocal search for the defect's structures."]}}